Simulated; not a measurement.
{"material": "amorphous Al₀.₇Nd₀.₃O₁.₅ on monolayer WS₂", "family": "amorphous insulators on monolayer channels", "design": {"channel": "WS2", "host": "Al", "guest": "Nd", "share": 0.3, "nitrogen": 0}, "what": "one cell of amorphous Al₀.₇Nd₀.₃O₁.₅", "formula": "Al32Nd14O69", "method": "Quenched from the melt with the learned potential PET-MAD, which also gave the vibrations, and relaxed with its cell in r²SCAN (our DFT code). The gap with vibrations is from one snapshot, so its difference from the gap at rest is noisy. A gap is at Γ. It passes over one filled level for every 20 anions, and up to as many empty ones that are spread over fewer than ten atoms. Our DFT code is version 0.2.0, and VASP is version 6.6.1, in our patched build r10. PET-MAD gives forces in two ways, as the gradient of its energy and by a quicker direct prediction, which needn't agree with it. This cell was quenched with the gradient, and the glasses in the method's own check against measurements with the direct forces. The optical permittivity is from r²SCAN in VASP.", "check_against_measurements": {"summary": "This method failed its check, against 20 barriers for holes by photoemission on MoS₂ and WS₂ of one or more layers. A change of insulator was 1.31 eV off (root mean square), where 0.5 was allowed and predicting no change gives 1.28. The values were 1.0 eV off, and the worst, one each of TiO₂ and ZnO, 2.5 eV. Three changes of channel on silica were 0.95 eV off, against 0.57. Six conduction edges by internal photoemission were from 0.4 eV too low to 1.4 eV too high. These figures are from before hydrogen was tethered to the anions in the melt. The channel's gap, which the barrier for electrons subtracts, is unchecked, as are the density, the permittivity and the bonds.", "properties": {}}, "known_limit": "Where our DFT code holds a lanthanide's 4f shell in the core, it uses pslibrary's PAW files with an added f projector. That projector was set by agreement with VASP, so a repeat in VASP isn't wholly independent.", "caveats": ["The learned potential treated Nd as La. DFT has Nd with its 4f shell in the core, so the edges leave out any 4f levels.", "By our own rule, a cell is partly crystallised if its cations' strongest Bragg peak is over half a perfect crystal's. Glassy ones have 0.15 to 0.4 of it, and some lie between.", "The hybrid's gaps of these glasses can miss those of real films by about 2 eV either way. Silica's is 9.9 eV against a measured 8.9 (Afanas'ev and Stesmans, 2000)."], "quench_ps": 13.8, "partly_crystallised": false, "density_g_cm3": 4.308, "optical_permittivity_zz": 3.085, "gap_ev": {"r2scan": 4.367, "hse06": 5.404, "dielectric_dependent_pbe0": 6.85, "dielectric_dependent_pbe0_with_vibrations": 6.564}, "cations": {"Al": {"anions_around": 4.125, "median_bond_angstrom": 1.765}, "Nd": {"anions_around": 7.286, "median_bond_angstrom": 2.479}}, "largest_force_left_ev_angstrom": 0.064, "structure_from_learned_potential": {"lattice_angstrom": [[11.639, 0.0, 0.0], [0.0, 11.639, 0.0], [0.0, 0.0, 11.639]], "sites_fractional": [["Al", 0.9447, 0.4227, 0.1795], ["O", 0.2263, 0.7439, 0.4972], ["O", 0.2049, 0.1935, 0.3596], ["O", 0.2808, 0.6549, 0.9785], ["O", 0.2201, 0.0216, 0.1437], ["O", 0.8488, 0.2614, 0.8995], ["Al", 0.1901, 0.4363, 0.1127], ["Al", 0.3815, 0.3291, 0.1342], ["O", 0.4774, 0.2487, 0.7948], ["Nd", 0.74, 0.8097, 0.5171], ["O", 0.1184, 0.7368, 0.6942], ["O", 0.1131, 0.0699, 0.5639], ["Nd", 0.0612, 0.2805, 0.9035], ["Nd", 0.9331, 0.9195, 0.0471], ["Nd", 0.6215, 0.1209, 0.2256], ["O", 0.4914, 0.0551, 0.688], ["O", 0.782, 0.9046, 0.9129], ["Nd", 0.0947, 0.7806, 0.3394], ["O", 0.2381, 0.0419, 0.851], ["O", 0.0988, 0.4723, 0.0021], ["Al", 0.6017, 0.787, 0.1718], ["Al", 0.3937, 0.4457, 0.5348], ["O", 0.8783, 0.5506, 0.1269], ["O", 0.955, 0.1641, 0.7244], ["Al", 0.5253, 0.9156, 0.3715], ["Al", 0.3563, 0.6107, 0.8544], ["O", 0.6084, 0.0326, 0.4129], ["O", 0.4006, 0.1769, 0.4935], ["O", 0.6937, 0.7524, 0.7283], ["O", 0.6785, 0.5077, 0.9631], ["O", 0.5408, 0.4072, 0.5285], ["O", 0.2403, 0.2916, 0.0901], ["O", 0.3317, 0.8897, 0.997], ["O", 0.9309, 0.4751, 0.5243], ["Al", 0.8216, 0.2377, 0.7561], ["Al", 0.2289, 0.6442, 0.6181], ["O", 0.2865, 0.9262, 0.6498], ["O", 0.0912, 0.4031, 0.2203], ["O", 0.0949, 0.8657, 0.9433], ["Al", 0.844, 0.6741, 0.2189], ["Al", 0.348, 0.2507, 0.3754], ["O", 0.2412, 0.5712, 0.7642], ["Nd", 0.3127, 0.1725, 0.678], ["O", 0.8773, 0.392, 0.3105], ["O", 0.8107, 0.3709, 0.6902], ["O", 0.6281, 0.9205, 0.1102], ["Al", 0.8333, 0.2614, 0.3625], ["Al", 0.6819, 0.9856, 0.9873], ["O", 0.686, 0.2733, 0.3827], ["O", 0.933, 0.1986, 0.4679], ["Al", 0.3064, 0.8686, 0.5154], ["Al", 0.9747, 0.7207, 0.6529], ["Al", 0.1607, 0.0637, 0.4222], ["Nd", 0.4206, 0.9083, 0.8118], ["O", 0.9094, 0.6075, 0.7227], ["Al", 0.4741, 0.6757, 0.4754], ["O", 0.4327, 0.2462, 0.2482], ["O", 0.3341, 0.3752, 0.6501], ["Al", 0.1937, 0.4214, 0.701], ["Al", 0.9247, 0.4652, 0.6759], ["Al", 0.9096, 0.0554, 0.3932], ["O", 0.2503, 0.3288, 0.8376], ["Al", 0.6041, 0.4091, 0.0513], ["O", 0.1277, 0.2941, 0.6105], ["O", 0.0444, 0.018, 0.3351], ["O", 0.4494, 0.4943, 0.8483], ["O", 0.3196, 0.3944, 0.4116], ["O", 0.5685, 0.0388, 0.9096], ["O", 0.6855, 0.2913, 0.0994], ["O", 0.4464, 0.9702, 0.2575], ["O", 0.4675, 0.3413, 0.0116], ["O", 0.9355, 0.2939, 0.0977], ["O", 0.3296, 0.4803, 0.1604], ["O", 0.1612, 0.5183, 0.5746], ["O", 0.7769, 0.0842, 0.0554], ["O", 0.4667, 0.5973, 0.349], ["Al", 0.3306, 0.7608, 0.0733], ["O", 0.0379, 0.5952, 0.3411], ["Nd", 0.1108, 0.4073, 0.4263], ["Nd", 0.5965, 0.581, 0.7265], ["Nd", 0.5924, 0.1926, 0.5431], ["O", 0.8386, 0.1309, 0.2824], ["O", 0.6125, 0.6441, 0.528], ["Nd", 0.0963, 0.9443, 0.7408], ["Nd", 0.0914, 0.174, 0.1819], ["O", 0.4493, 0.7131, 0.7947], ["O", 0.7188, 0.6967, 0.1303], ["O", 0.4682, 0.709, 0.1317], ["O", 0.8495, 0.9545, 0.4771], ["O", 0.916, 0.8391, 0.7261], ["O", 0.0584, 0.0827, 0.0065], ["O", 0.3844, 0.5989, 0.5735], ["O", 0.5623, 0.478, 0.1806], ["Al", 0.1992, 0.9813, 0.9901], ["Al", 0.0222, 0.1899, 0.5949], ["O", 0.9397, 0.7256, 0.5085], ["O", 0.4503, 0.8304, 0.4781], ["Nd", 0.074, 0.627, 0.8867], ["O", 0.0465, 0.4343, 0.7675], ["Al", 0.7763, 0.6039, 0.019], ["O", 0.2587, 0.7953, 0.2056], ["Al", 0.8067, 0.7882, 0.8197], ["Al", 0.4466, 0.5718, 0.2037], ["Al", 0.5692, 0.1315, 0.7941], ["Al", 0.9222, 0.5926, 0.4358], ["O", 0.9367, 0.7907, 0.2061], ["O", 0.6973, 0.1622, 0.7245], ["O", 0.2557, 0.9494, 0.3916], ["O", 0.7988, 0.6309, 0.3566], ["Al", 0.3038, 0.9393, 0.2362], ["Nd", 0.647, 0.4806, 0.3773], ["O", 0.86, 0.6927, 0.9308], ["Al", 0.8086, 0.2316, 0.0377], ["Al", 0.4012, 0.3539, 0.8666], ["O", 0.6169, 0.8067, 0.3219]]}, "structure_after_r2scan": {"lattice_angstrom": [[11.501, -0.093, -0.13], [-0.093, 11.44, -0.065], [-0.13, -0.065, 11.683]], "sites_fractional": [["Al", 0.9492, 0.424, 0.1808], ["O", 0.2289, 0.7453, 0.4974], ["O", 0.1983, 0.1962, 0.3584], ["O", 0.2779, 0.6559, 0.9801], ["O", 0.2171, 0.0249, 0.1461], ["O", 0.8517, 0.2576, 0.8984], ["Al", 0.1873, 0.4348, 0.1138], ["Al", 0.3758, 0.3207, 0.1281], ["O", 0.486, 0.2535, 0.7903], ["Nd", 0.7499, 0.7975, 0.5161], ["O", 0.1252, 0.7441, 0.6957], ["O", 0.1123, 0.0661, 0.5626], ["Nd", 0.0658, 0.279, 0.9102], ["Nd", 0.9309, 0.9087, 0.0393], ["Nd", 0.6187, 0.1212, 0.2268], ["O", 0.4849, 0.0558, 0.6879], ["O", 0.7708, 0.8907, 0.9122], ["Nd", 0.1008, 0.7794, 0.3355], ["O", 0.2367, 0.0459, 0.8529], ["O", 0.0908, 0.473, 0.0069], ["Al", 0.6034, 0.7924, 0.1751], ["Al", 0.3913, 0.4459, 0.5371], ["O", 0.8787, 0.5517, 0.1315], ["O", 0.9642, 0.1553, 0.7273], ["Al", 0.5291, 0.9224, 0.3758], ["Al", 0.3562, 0.6152, 0.8587], ["O", 0.6059, 0.0486, 0.4141], ["O", 0.3977, 0.1825, 0.4955], ["O", 0.7014, 0.7355, 0.7175], ["O", 0.682, 0.5005, 0.9669], ["O", 0.5416, 0.4146, 0.5376], ["O", 0.23, 0.2861, 0.0836], ["O", 0.3305, 0.8956, 0.001], ["O", 0.9329, 0.4731, 0.525], ["Al", 0.8276, 0.2283, 0.7552], ["Al", 0.2311, 0.6478, 0.6208], ["O", 0.2834, 0.9336, 0.6513], ["O", 0.0963, 0.3985, 0.225], ["O", 0.0939, 0.8613, 0.9392], ["Al", 0.844, 0.6763, 0.2212], ["Al", 0.3451, 0.2517, 0.3743], ["O", 0.2406, 0.5721, 0.7663], ["Nd", 0.314, 0.1733, 0.6776], ["O", 0.8846, 0.3948, 0.312], ["O", 0.8167, 0.3584, 0.6823], ["O", 0.6243, 0.9285, 0.1139], ["Al", 0.8307, 0.2677, 0.3671], ["Al", 0.6807, 0.9821, 0.9874], ["O", 0.6836, 0.2858, 0.3892], ["O", 0.9349, 0.2007, 0.4669], ["Al", 0.3068, 0.8757, 0.5175], ["Al", 0.9804, 0.7208, 0.6538], ["Al", 0.1549, 0.0644, 0.4206], ["Nd", 0.4096, 0.9171, 0.8168], ["O", 0.922, 0.605, 0.7263], ["Al", 0.4681, 0.6805, 0.4692], ["O", 0.4279, 0.2437, 0.2468], ["O", 0.3385, 0.379, 0.6558], ["Al", 0.1943, 0.4196, 0.7017], ["Al", 0.9283, 0.4603, 0.6755], ["Al", 0.9017, 0.0549, 0.3899], ["O", 0.2521, 0.3226, 0.8353], ["Al", 0.6058, 0.404, 0.0542], ["O", 0.132, 0.2922, 0.6065], ["O", 0.037, 0.0176, 0.3312], ["O", 0.4512, 0.4997, 0.8535], ["O", 0.3168, 0.3972, 0.4121], ["O", 0.5676, 0.0381, 0.9073], ["O", 0.6851, 0.2811, 0.0977], ["O", 0.4485, 0.9717, 0.2588], ["O", 0.4657, 0.3358, 0.0106], ["O", 0.9385, 0.2916, 0.099], ["O", 0.3313, 0.4755, 0.1551], ["O", 0.1633, 0.5184, 0.5755], ["O", 0.7887, 0.0752, 0.0512], ["O", 0.4598, 0.598, 0.3447], ["Al", 0.3299, 0.7647, 0.0748], ["O", 0.0415, 0.5932, 0.3412], ["Nd", 0.1088, 0.4028, 0.4281], ["Nd", 0.5746, 0.5833, 0.7102], ["Nd", 0.5917, 0.2015, 0.5463], ["O", 0.8274, 0.1356, 0.2843], ["O", 0.6084, 0.6453, 0.5178], ["Nd", 0.0954, 0.9492, 0.7399], ["Nd", 0.0846, 0.1711, 0.1835], ["O", 0.4422, 0.7224, 0.7938], ["O", 0.7203, 0.7022, 0.129], ["O", 0.469, 0.711, 0.1319], ["O", 0.8427, 0.9587, 0.4786], ["O", 0.9172, 0.8388, 0.7269], ["O", 0.0561, 0.0793, 0.0055], ["O", 0.3885, 0.6032, 0.5763], ["O", 0.5677, 0.4783, 0.1828], ["Al", 0.1949, 0.9847, 0.9916], ["Al", 0.0224, 0.1871, 0.5954], ["O", 0.9435, 0.7241, 0.5096], ["O", 0.4503, 0.8368, 0.4775], ["Nd", 0.0762, 0.6266, 0.8851], ["O", 0.0492, 0.4265, 0.769], ["Al", 0.7789, 0.6032, 0.0204], ["O", 0.2566, 0.796, 0.2055], ["Al", 0.8086, 0.7787, 0.8164], ["Al", 0.4482, 0.5705, 0.1993], ["Al", 0.572, 0.1299, 0.7909], ["Al", 0.926, 0.5886, 0.4336], ["O", 0.9403, 0.794, 0.207], ["O", 0.7003, 0.1519, 0.7188], ["O", 0.2535, 0.9521, 0.3912], ["O", 0.7984, 0.631, 0.3577], ["Al", 0.3033, 0.9438, 0.2377], ["Nd", 0.6407, 0.4868, 0.379], ["O", 0.8681, 0.6903, 0.9329], ["Al", 0.8114, 0.2262, 0.0356], ["Al", 0.4043, 0.3549, 0.8633], ["O", 0.6224, 0.8137, 0.3255]]}, "run_times": ["r²SCAN and HSE06 on the channel in our DFT code, 2 runs (3 to 12 atoms): 22 to 28 s each on 16 vCPUs (AMD EPYC, Intel Xeon).", "melt and quench of the film with PET-MAD, 16 runs (137 atoms): 819 to 2,213 s each on 4 vCPUs (AMD EPYC, Intel Xeon).", "relaxation of the sheet on the film with PET-MAD and D3, 16 runs (173 atoms): 257 to 993 s each on 4 vCPUs (AMD EPYC, Intel Xeon).", "r²SCAN+rVV10 relaxation of the stack in our DFT code, 16 runs (173 atoms): 75 to 126 s each on 16 vCPUs (AMD EPYC, Intel Xeon).", "melt, quench and vibrations of the glass with PET-MAD, on its energy's gradient, 6 runs (115 atoms): 2,290 to 3,091 s each on 4 vCPUs (Intel Xeon).", "r²SCAN relaxation of the glass in our DFT code, 6 runs (115 atoms): 107 to 1,157 s each on 16 vCPUs (AMD EPYC, Intel Xeon).", "levels of the glass in our DFT code, once with HSE06 and twice with dielectric-dependent PBE0, 6 runs (115 atoms): 227 to 377 s each on 16 vCPUs (AMD EPYC, Intel Xeon)."]}